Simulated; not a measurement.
{"material": "amorphous SiO₂/largely crystalline HfO₂ with an oxide layer of 75% Na and 25% Ta", "family": "dipole layers between amorphous silica and largely crystalline hafnia", "design": {"dopant": "Na", "codopant": "Ta", "share": 25}, "added_cations_1e14_per_cm2": {"Na": 5.44, "Ta": 1.81}, "method": "Learned potentials made this structure. NEP89 quenched the two films, and PET-MAD relaxed them, and then, with every mass set to 25 u, melted the middle of the stack at 5000 K, held it at 3200 K for 4.5 ps, cooled it to 1400 K in 9 ps and then to 100 K, and relaxed it. r²SCAN at 500 eV (PAW, Γ point, dipole correction) then relaxed it for up to 12 steps, towards 0.12 eV/Å. Atoms tagged 0 stayed where the potentials put them, and those tagged 2 moved as one body. The undoped stacks' and crystalline oxides' values were calculated beforehand in the DFT code, with the same PAW files. A threshold shift is the vacuum step of a blank, which is the same stack with a layer of HfO₂, less this stack's.", "check_against_measurements": "This method missed its check: for six elements, differences between mean shifts were 0.32 V off, where 0.25 was allowed and predicting no change gives 0.44. That supports a large change's direction, and not its size. The other quantities are unchecked. No measured shift was compared for Na.", "limits": "There is no silicon channel, gate metal or fixed charge, and the layer was put at the interface by hand. The potentials have no explicit long-range electrostatics. PET-MAD's energies favour large dipoles more than r²SCAN's do, so it probably exaggerates differences between layers. The slab's free faces can set its gap. The melt's height is fixed by an assumed volume for each oxide, which the added thickness mostly repeats.", "note": "This is one small glass. Its step scatters from glass to glass by 0.6 to 1.2 V, depending on the layer, so only the mean of many is a prediction. A state's shares are as the DFT code divides it among the atoms, and another division would give other shares.", "zero_of_the_shifts": "The blank only adds HfO₂ to HfO₂, which should shift nothing, yet its vacuum step lies 0.26 ± 0.05 V from that of the stack with no layer, for an unknown cause. So the zero of these shifts is unsure by about that much, and those from the blank were mostly more negative than the measured ones.", "threshold_shift_of_all_cells_V": {"mean": -1.334, "standard_error": 0.088, "cells": 127, "mean_from_the_stack_with_no_layer": -1.066}, "r2SCAN": {"vacuum_step_hafnia_less_silica_eV": 0.978, "slab_gap_eV": 2.814, "highest_filled_state_shares": {"O": 0.93, "Si": 0.04, "Hf": 0.0, "Na": 0.02, "Ta": 0.0}, "lowest_empty_state_shares": {"O": 0.65, "Si": 0.3, "Hf": 0.0, "Na": 0.05, "Ta": 0.0}, "threshold_shift_V": -2.622, "largest_force_left_eV_per_angstrom": 0.105, "dopants": {"Na": {"effective_coordination_number": 3.77, "oxygen_bond_angstrom": 2.312, "share_of_its_oxygens_on_Si": 0.5, "share_of_its_oxygens_on_Hf": 0.58}, "Ta": {"effective_coordination_number": 4.53, "oxygen_bond_angstrom": 1.915, "share_of_its_oxygens_on_Si": 0.22, "share_of_its_oxygens_on_Hf": 0.67}}, "Si_O_Si_bridges": 42, "oxygens_on_one_Si": 11, "O_O_bonds": 0}, "structure_from_the_learned_potentials": {"cell_angstrom": [10.5, 10.5, 28.0], "elements": "O Si Si O O Si Si O O Si O O Si O O O O O Si O O O O O O O O O Si O O Si O O O Si Si O O O Si O O O Si O O Si O O Si Si Si O Si O O O O Si O O Si Si Si O Si Si O O O O O O Hf O Hf Hf O O O O Hf Hf O Hf O O O O O O Hf Hf O O Hf Hf O O Hf O O Hf Hf O O O O Hf Hf O O Hf O O Hf O O O O O Hf O O Hf O Hf O Hf O O O O Hf O O O Hf O O O O Hf O Na O O O O Na O Na Na Ta Na Na O O Ta", "tags": "0111010000010110100011110101010100000000111101111010001110010101110110011122112221212211122212112211221222211112112111221212121112222212112211211111111111111111", "positions_angstrom": [[0.079, 10.281, 7.509], [9.87, 2.718, 10.124], [5.015, 5.088, 10.479], [0.709, 3.544, 9.622], [1.404, 2.57, 7.306], [6.955, 3.278, 9.029], [5.028, 10.358, 6.874], [2.867, 2.865, 5.195], [10.083, 4.404, 7.529], [9.795, 4.608, 5.918], [2.537, 8.238, 8.278], [8.53, 3.41, 9.472], [1.362, 2.436, 5.684], [8.828, 9.776, 11.928], [4.273, 0.762, 10.527], [9.0, 10.304, 5.35], [7.895, 7.436, 10.96], [5.268, 10.115, 8.453], [1.043, 3.939, 8.105], [8.203, 4.44, 5.566], [8.696, 9.3, 9.27], [5.225, 6.259, 11.561], [9.925, 3.003, 11.716], [0.563, 7.45, 13.421], [4.459, 1.349, 6.57], [9.315, 7.205, 15.371], [0.972, 0.906, 5.294], [4.256, 8.577, 10.574], [0.024, 10.211, 5.872], [1.123, 5.062, 12.49], [4.045, 9.175, 6.341], [4.946, 2.119, 11.117], [6.815, 3.069, 7.35], [0.403, 8.743, 5.351], [2.076, 5.134, 7.71], [9.358, 0.05, 8.562], [3.682, 5.298, 7.932], [0.218, 3.483, 5.157], [10.279, 6.094, 5.468], [7.656, 1.917, 5.231], [4.311, 7.632, 11.95], [9.445, 8.934, 17.3], [4.428, 3.663, 10.983], [1.799, 2.577, 12.821], [0.621, 7.326, 6.091], [3.852, 5.584, 9.48], [2.01, 3.013, 15.506], [5.075, 9.898, 10.071], [6.557, 9.816, 10.689], [2.228, 7.192, 5.88], [0.008, 8.137, 14.844], [4.264, 2.882, 6.041], [7.805, 0.562, 6.095], [8.265, 0.832, 7.64], [8.493, 9.937, 13.554], [6.291, 2.219, 10.084], [6.337, 4.748, 9.506], [6.435, 10.212, 6.091], [4.238, 3.925, 7.299], [1.754, 6.352, 13.303], [4.31, 6.599, 7.179], [0.641, 8.61, 10.191], [3.308, 7.849, 6.889], [0.518, 3.605, 12.826], [1.042, 8.24, 8.787], [9.901, 1.169, 9.648], [7.058, 3.302, 5.779], [7.975, 8.986, 10.77], [2.845, 6.995, 12.274], [5.545, 3.432, 5.162], [0.199, 7.421, 7.675], [4.696, 1.929, 12.723], [9.826, 5.331, 17.078], [8.025, 0.828, 14.065], [4.308, 3.648, 21.317], [0.426, 3.651, 22.792], [5.632, 8.531, 18.609], [2.74, 7.041, 16.535], [5.723, 5.403, 20.834], [3.194, 5.398, 21.029], [2.868, 0.147, 22.84], [7.031, 7.0, 18.896], [6.971, 1.897, 22.418], [0.42, 5.459, 18.765], [8.445, 5.398, 21.03], [6.972, 8.896, 22.418], [10.182, 3.671, 14.196], [4.066, 8.492, 16.901], [3.672, 1.759, 17.539], [8.117, 7.146, 22.841], [5.677, 3.651, 22.789], [5.72, 1.901, 20.832], [5.549, 1.98, 18.61], [1.723, 8.895, 22.419], [4.798, 8.526, 13.164], [7.091, 3.471, 19.057], [1.722, 5.397, 22.42], [4.309, 7.148, 21.319], [9.722, 7.123, 19.145], [5.577, 3.5, 16.999], [1.722, 1.897, 22.418], [0.426, 0.151, 22.791], [1.834, 10.141, 17.951], [9.559, 3.648, 21.318], [9.558, 7.149, 21.318], [0.426, 7.152, 22.794], [0.472, 1.902, 20.834], [9.631, 2.27, 16.907], [9.825, 3.719, 19.28], [8.443, 7.161, 17.283], [5.927, 5.178, 18.657], [3.195, 8.897, 21.03], [1.602, 7.062, 18.154], [3.444, 3.662, 16.919], [8.118, 0.146, 22.84], [1.612, 4.129, 17.735], [8.719, 2.085, 18.678], [2.884, 0.665, 14.804], [2.867, 7.145, 22.842], [3.194, 1.9, 21.028], [5.194, 10.44, 15.729], [8.444, 8.898, 21.029], [3.407, 10.46, 16.677], [2.868, 3.647, 22.843], [4.125, 5.557, 17.054], [9.558, 0.149, 21.316], [9.743, 0.301, 19.23], [5.743, 8.693, 15.008], [4.787, 10.476, 19.026], [4.307, 0.148, 21.317], [5.676, 0.152, 22.79], [0.473, 5.402, 20.835], [8.444, 1.899, 21.028], [5.676, 7.151, 22.793], [0.333, 9.06, 18.62], [0.472, 8.901, 20.834], [6.975, 4.614, 14.108], [4.51, 7.059, 19.218], [6.973, 5.397, 22.419], [5.723, 8.901, 20.835], [9.96, 9.571, 14.258], [4.371, 3.73, 19.192], [8.118, 3.647, 22.842], [0.16, 3.718, 16.156], [7.438, 8.768, 13.979], [1.696, 1.729, 18.988], [7.173, 1.028, 18.042], [5.286, 6.667, 14.97], [4.291, 3.655, 14.884], [2.259, 5.964, 14.799], [0.685, 9.424, 12.198], [7.036, 5.565, 16.841], [8.098, 2.846, 13.612], [7.677, 6.62, 13.119], [3.247, 2.274, 14.02], [8.496, 6.037, 9.46], [8.173, 0.104, 16.262], [6.788, 8.431, 16.83], [1.37, 8.363, 15.724], [5.85, 4.956, 15.457]]}, "structure_after_r2SCAN": {"cell_angstrom": [10.5, 10.5, 28.0], "elements": "O Si Si O O Si Si O O Si O O Si O O O O O Si O O O O O O O O O Si O O Si O O O Si Si O O O Si O O O Si O O Si O O Si Si Si O Si O O O O Si O O Si Si Si O Si Si O O O O O O Hf O Hf Hf O O O O Hf Hf O Hf O O O O O O Hf Hf O O Hf Hf O O Hf O O Hf Hf O O O O Hf Hf O O Hf O O Hf O O O O O Hf O O Hf O Hf O Hf O O O O Hf O O O Hf O O O O Hf O Na O O O O Na O Na Na Ta Na Na O O Ta", "tags": "0111010000010110100011110101010100000000111101111010001110010101110110011122112221212211122212112211221222211112112111221212121112222212112211211111111111111111", "positions_angstrom": [[0.079, 10.281, 7.509], [9.94, 2.664, 10.115], [5.066, 4.989, 10.465], [0.742, 3.537, 9.612], [1.404, 2.57, 7.306], [7.016, 3.228, 9.02], [5.028, 10.358, 6.874], [2.867, 2.865, 5.195], [10.083, 4.404, 7.529], [9.795, 4.608, 5.918], [2.537, 8.238, 8.278], [8.587, 3.364, 9.494], [1.362, 2.436, 5.684], [9.015, 9.741, 11.787], [4.325, 0.687, 10.506], [9.0, 10.304, 5.35], [7.95, 7.386, 10.93], [5.268, 10.115, 8.453], [1.043, 3.939, 8.105], [8.203, 4.44, 5.566], [8.755, 9.247, 9.213], [5.318, 6.154, 11.533], [10.104, 2.841, 11.7], [0.643, 6.975, 13.248], [4.459, 1.349, 6.57], [9.34, 6.89, 15.091], [0.972, 0.906, 5.294], [4.391, 8.489, 10.523], [0.024, 10.211, 5.872], [1.532, 4.736, 12.257], [4.045, 9.175, 6.341], [5.071, 2.018, 11.077], [6.815, 3.069, 7.35], [0.403, 8.743, 5.351], [2.076, 5.134, 7.71], [9.358, 0.05, 8.562], [3.682, 5.298, 7.932], [0.218, 3.483, 5.157], [10.279, 6.094, 5.468], [7.656, 1.917, 5.231], [4.431, 7.537, 11.896], [9.801, 8.597, 17.03], [4.503, 3.549, 10.948], [2.023, 2.222, 12.716], [0.621, 7.326, 6.091], [3.893, 5.512, 9.481], [2.314, 2.758, 15.362], [5.163, 9.845, 10.066], [6.659, 9.787, 10.647], [2.228, 7.192, 5.88], [0.128, 7.735, 14.645], [4.264, 2.882, 6.041], [7.805, 0.562, 6.095], [8.265, 0.832, 7.64], [8.788, 9.791, 13.431], [6.369, 2.12, 10.009], [6.388, 4.68, 9.49], [6.435, 10.212, 6.091], [4.238, 3.925, 7.299], [1.98, 6.069, 13.115], [4.31, 6.599, 7.179], [0.655, 8.31, 10.276], [3.308, 7.849, 6.889], [0.833, 3.35, 12.714], [1.072, 8.084, 8.849], [9.955, 1.134, 9.619], [7.058, 3.302, 5.779], [8.073, 8.932, 10.733], [2.927, 6.951, 12.11], [5.545, 3.432, 5.162], [0.199, 7.421, 7.675], [5.007, 1.765, 12.662], [10.174, 5.121, 16.86], [8.521, 0.687, 14.053], [4.672, 3.379, 21.087], [0.79, 3.382, 22.562], [6.015, 8.244, 18.412], [3.018, 6.793, 16.308], [6.087, 5.134, 20.605], [3.558, 5.129, 20.799], [3.232, -0.122, 22.61], [7.403, 6.712, 18.714], [7.335, 1.628, 22.188], [0.767, 5.231, 18.567], [8.809, 5.129, 20.8], [7.336, 8.627, 22.188], [10.529, 3.534, 14.085], [4.388, 8.21, 16.554], [3.967, 1.576, 17.458], [8.481, 6.877, 22.612], [6.041, 3.382, 22.56], [6.085, 1.632, 20.602], [5.933, 1.76, 18.371], [2.087, 8.626, 22.189], [4.879, 8.413, 13.131], [7.456, 3.204, 18.836], [2.086, 5.128, 22.19], [4.673, 6.879, 21.089], [10.06, 6.867, 18.936], [5.918, 3.232, 16.802], [2.086, 1.628, 22.188], [0.79, -0.118, 22.561], [2.174, 9.817, 17.694], [9.924, 3.379, 21.088], [9.922, 6.88, 21.088], [0.79, 6.883, 22.564], [0.836, 1.633, 20.604], [9.983, 1.959, 16.719], [10.19, 3.458, 19.036], [8.752, 6.857, 17.091], [6.283, 4.912, 18.45], [3.559, 8.628, 20.8], [1.961, 6.823, 17.986], [3.786, 3.442, 16.756], [8.482, -0.122, 22.61], [1.956, 3.941, 17.527], [9.084, 1.8, 18.492], [3.263, 0.389, 14.748], [3.231, 6.876, 22.612], [3.558, 1.63, 20.799], [5.631, 10.279, 15.68], [8.808, 8.629, 20.8], [3.875, 10.235, 16.673], [3.232, 3.378, 22.613], [4.463, 5.334, 16.776], [9.922, -0.12, 21.087], [10.107, 0.004, 18.988], [6.009, 8.509, 14.89], [5.083, 10.165, 18.676], [4.671, -0.12, 21.087], [6.04, -0.117, 22.56], [0.837, 5.133, 20.605], [8.808, 1.63, 20.798], [6.04, 6.882, 22.563], [0.667, 8.759, 18.38], [0.837, 8.632, 20.604], [7.242, 4.328, 13.846], [4.868, 6.795, 18.968], [7.337, 5.128, 22.189], [6.087, 8.632, 20.605], [10.218, 9.205, 14.046], [4.735, 3.528, 18.974], [8.482, 3.378, 22.612], [0.475, 3.452, 16.031], [7.628, 8.704, 13.768], [1.996, 1.425, 18.751], [7.534, 0.728, 17.911], [5.747, 6.437, 14.698], [4.588, 3.397, 14.738], [2.636, 5.698, 14.541], [1.125, 9.111, 12.236], [7.354, 5.277, 16.627], [8.451, 2.643, 13.446], [7.979, 6.474, 13.12], [3.499, 1.997, 13.943], [8.557, 5.912, 9.543], [8.573, -0.167, 16.153], [7.112, 8.146, 16.647], [1.488, 7.879, 15.517], [6.16, 4.705, 15.223]]}, "run_times": ["melt and quench of 2 cells with the learned potential PET-MAD, 64 runs (160 atoms): 1,994 to 6,026 s each on 4 vCPUs (AMD EPYC, Intel Xeon).", "r²SCAN relaxation, 127 runs (160 atoms): 106 to 1,113 s each on 16 vCPUs (AMD EPYC, Intel Xeon).", "HSE06 single point, 4 runs (160 atoms): 590 to 739 s each on 16 vCPUs (AMD EPYC, Intel Xeon)."]}